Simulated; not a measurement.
{"formula": "CuWO4", "space_group": "P-1", "property": "the elastic constants, and the bulk, shear and Young's moduli, in a hybrid", "method": {"name": "small strains in a hybrid, starting from the crystal as relaxed in r²SCAN0", "program": "dft", "run_in": "r²SCAN0", "as_run": ["The DFT code strained the relaxed crystal in r²SCAN0. Its stresses aren't corrected for its coarse k-mesh, since we make no such correction for a magnetic insulator."], "by_quantity": ["bulk modulus: r²SCAN0, Hill's mean"], "in_general": "The crystal is strained slightly along each independent direction, in the hybrid that relaxed it and its own magnetic order. Each cell's atoms are relaxed on a coarse k-mesh, and r²SCAN's change of stress on a fine one corrects for that, except in a magnetic or correlated insulator, or where a strain nearly closes r²SCAN's gap. The moduli are Hill's means at 0 K. The DFT code relaxes the crystal and each strained cell's atoms, and gives the stresses. Our own scripts combine them and fit the constants."}, "notes": ["The DFT code strained the relaxed crystal in r²SCAN0. Its stresses aren't corrected for its coarse k-mesh, since we make no such correction for a magnetic insulator."], "caution": "Some of these results are doubtful; see the notes after them.", "values": {"bulk_modulus_in_GPa": 131, "shear_modulus_in_GPa": 63, "Young's_modulus_in_GPa": 162}, "structure": {"cell": {"a": 4.705, "b": 4.847, "c": 5.825, "alpha": 88.27, "beta": 82.41, "gamma": 87.27}, "sites": [["Cu", "2i", 0.0047, 0.2454, 0.3412], ["W", "2i", 0.4786, 0.2552, 0.8264], ["O", "2i", 0.235, 0.9016, 0.3793], ["O", "2i", 0.2509, 0.427, 0.6487], ["O", "2i", 0.2853, 0.9487, 0.9088], ["O", "2i", 0.2867, 0.4297, 0.1195]], "relaxed_in": "r²SCAN0", "starting_structure": "a measured one from the Crystallography Open Database"}, "notes_on_the_results": {"notes": ["Elastic constants in GPa (atoms relaxed under strains of about 1%, x along a and y in the plane of a and b): C₁₁ = 216, C₁₂ = 118, C₁₃ = 116, C₂₂ = 307, C₂₃ = 122, C₃₃ = 212, C₄₄ = 85.2, C₅₅ = 58.5, C₆₆ = 78.9, C₁₄ = −6.9, C₁₅ = −56.6, C₁₆ = −38.6, C₂₄ = −20.3, C₂₅ = −26.9, C₂₆ = −56.9, C₃₄ = −29.7, C₃₅ = −46.8, C₃₆ = −14.9, C₄₅ = 6.5, C₄₆ = 2.0, C₅₆ = −0.5.", "A polycrystal, by Hill's mean: bulk modulus 131 GPa, shear modulus 62.5 GPa, Young's modulus 162 GPa, Poisson's ratio 0.29. The crystal is so anisotropic that the mean is only a rough guide, since Reuss's and Voigt's bounds put the bulk modulus between 102 and 161 GPa."]}, "run_times": {"this_calculation": ["r²SCAN0 relaxation in a fixed cell for the elastic constants, 13 runs (24 atoms, 24 k-points, spin-polarised): from 70 s (5 steps) to 3.6 min (6 steps) on 16 vCPUs, summing to 23 min."]}}